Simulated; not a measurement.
{"property": "segregation of a dopant, solute or vacancy to a planar fault", "host": "Ru", "host_structure": "fcc", "fault": "intrinsic stacking fault on (1 1 1)", "guest": "Pt on a site of Ru", "series": ["Guests on sites of Ru at the intrinsic stacking fault on (1 1 1) in fcc Ru"], "definition": "A segregation energy is that of the cell with the guest at a site, less that with it at the reference, 12.0 Å from the fault's middle. A negative one means that the fault binds the guest.", "method": "r²SCAN in VASP 6.6.1, with plane waves and PAW, in a fixed periodic cell of 132 sites, in which the faults lie 24 Å apart and the guest 9.3 Å from its images. The learned potential PET-MAD, which knows no charge, relaxed 15 starts, with the guest or its neighbours pushed off each site. r²SCAN relaxed every atom, from each ideal site, with no shake to break a start's symmetry. It took the PAW files Ru and Pt, and our own optimiser moved the atoms. Any Bader charges are critic2's, on VASP's grid, and any moments are within the PAW spheres. The plane waves had a cutoff of 350 eV, with Gaussian smearing of 0.2 eV, and energies are taken to zero width. It was relaxed on 4×4×1 k-points, and its energy is on 7×7×2. Each final structure was run with and without spin, on the coarser mesh, and the lower state kept. PBEsol and RPBE repeated the main sites as single points on r²SCAN's structures, at 350 and 350 eV. The structures were scaled by 0.993 for PBEsol and 1.009 for RPBE, which brings the pure host to that functional's own volume. There is no spin–orbit coupling, and no vibration or temperature. Neighbours are listed out to 3.27 Å, or to 1.22 times the nearest one's distance if that is more. The clean fault's and the perfect crystal's values are from smaller cells, with their own meshes and cutoffs.", "known_errors": "No segregation energy has been checked directly. The changes that they imply in an intrinsic fault's energy missed their check against four measured alloys of Cu and Ag, with 5 to 10% of solute: all fell, as measured, but the median error was 75% (8 mJ/m²), and the three of Cu fell too far. Wider or longer cells, or denser k-meshes, moved the energies of ten substitutional solutes in nonmagnetic elemental metals by 0.005 eV (5%) on average, and at most by 0.02. Larger cells weren't tried in compounds. A search with three times the starts and no symmetry changed one of 13 cases drawn at random, none of them an interstitial, by over 0.01 eV. That was Ni in TiN, by 0.06, which can leave its site in several directions. A metal's expansion is an estimate, corrected by the finer mesh's stress and a guessed stiffness, and can differ by 0.05 Å from its relaxed structure's. Any checks and tests that are quoted were made in another program, our DFT code, on like cells. On six nonmagnetic solutes in metals, the two programs' segregation energies differed on average by 0.005 eV (6%) in r²SCAN, and 0.006 (9%) in PBEsol and RPBE.", "segregation_energy_on_the_site_nearest_the_fault's_middle_eV": {"r2SCAN": 0.45, "PBEsol": 0.429, "RPBE": 0.413}, "agreement": "The methods agree on the sign. They span 0.037, or 9% of their mean size.", "lowest_site_near_the_fault": {"height_ang": -5.43, "segregation_energy_eV": {"r2SCAN": -0.028, "PBEsol": -0.027, "RPBE": -0.027}}, "sites": [{"height_ang": -1.05, "segregation_energy_eV": {"r2SCAN": 0.45, "PBEsol": 0.429, "RPBE": 0.413}, "r2SCAN": {"without_the_guest": {"stacking": "hexagonal", "neighbours_ang": "3 Ru at 2.614, 3 Ru at 2.658, 6 Ru at 2.677"}, "neighbours_ang": "3 Ru at 2.663, 9 Ru at 2.692", "move_off_the_site_ang": 0.03, "bader_charge_e": -0.5, "segregation_on_the_coarser_mesh_eV": 0.464}}, {"height_ang": -3.22, "segregation_energy_eV": {"r2SCAN": 0.108, "PBEsol": 0.108, "RPBE": 0.098}, "r2SCAN": {"without_the_guest": {"stacking": "cubic", "neighbours_ang": "3 Ru at 2.658, 6 Ru at 2.677, 3 Ru at 2.696"}, "neighbours_ang": "3 Ru at 2.694, 9 Ru at 2.711", "move_off_the_site_ang": 0.02, "bader_charge_e": -0.5, "segregation_on_the_coarser_mesh_eV": 0.136}}, {"height_ang": -5.43, "segregation_energy_eV": {"r2SCAN": -0.028, "PBEsol": -0.027, "RPBE": -0.027}, "r2SCAN": {"without_the_guest": {"stacking": "cubic", "neighbours_ang": "3 Ru at 2.666, 6 Ru at 2.677, 3 Ru at 2.696"}, "neighbours_ang": "9 Ru at 2.710, 3 Ru at 2.720", "move_off_the_site_ang": 0.01, "bader_charge_e": -0.5, "segregation_on_the_coarser_mesh_eV": -0.025}}, {"height_ang": -9.79, "segregation_energy_eV": {"r2SCAN": -0.016}, "r2SCAN": {"without_the_guest": {"stacking": "cubic", "neighbours_ang": "9 Ru at 2.676, 3 Ru at 2.682"}, "neighbours_ang": "9 Ru at 2.710, 3 Ru at 2.716", "move_off_the_site_ang": 0.0, "bader_charge_e": -0.5, "segregation_on_the_coarser_mesh_eV": -0.024}}, {"height_ang": -11.97, "role": "the reference", "stands_at_eV": 0.0, "r2SCAN": {"without_the_guest": {"stacking": "cubic", "neighbours_ang": "12 Ru at 2.676"}, "neighbours_ang": "12 Ru at 2.711", "move_off_the_site_ang": 0.0, "bader_charge_e": -0.5}}], "change_in_the_fault's_energy_for_each_percent_of_those_sites_mJ_per_m2": {"about": "It's an estimate for dilute guests spread at random, with no segregation. One part sums the energies on the 6 atomic planes of Ru nearest the fault, and is uncertain by about 2.5, from the reference alone. The other is from the fault's own stress, as each per cent changes the lattice by +0.038%, taken as alike along all axes.", "r2SCAN": 24.7, "its_parts": {"from_the_sites": 27.4, "from_the_lattice": -2.7}}, "relaxation_volume_at_the_reference_from_the_cell's_pressure_r2SCAN_ang3": 1.6, "clean_fault_r2SCAN": {"energy_mJ_per_m2": -605, "expansion_along_the_normal_ang": -0.1, "volume_for_each_site_ang3": 13.51}, "perfect_crystal_r2SCAN": {"space_group": "Fm-3m (225)", "unstrained_cell_to_which_the_indices_refer": {"a_ang": 3.786, "b_ang": 3.786, "c_ang": 3.786, "alpha": 90.0, "beta": 90.0, "gamma": 90.0}, "bulk_modulus_at_fixed_shape_and_sites_GPa": 333}, "structures_r2SCAN": {"about": "The atoms are those nearest the guest, in Å from it, with z along the fault's normal.", "cell_ang": [[8.031, -4.637, 0.0], [0.0, 9.273, 0.0], [0.0, 0.0, 23.945]], "at_a_height_of_-1.05_ang": ["Pt 0.000 0.000 0.000", "Ru 1.344 0.776 2.164", "Ru 0.000 -1.552 2.164", "Ru -1.344 0.776 2.164", "Ru 1.368 0.790 -2.179", "Ru 0.000 -1.579 -2.179", "Ru -1.368 0.790 -2.179", "Ru 1.348 2.331 0.025", "Ru 2.693 0.002 0.025", "Ru -1.344 -2.333 0.025", "Ru 1.344 -2.333 0.025", "Ru -2.693 0.002 0.025", "Ru -1.348 2.331 0.025", "Ru -2.678 -1.546 2.137", "Ru 2.678 -1.546 2.137", "Ru 0.000 3.092 2.137", "Ru -2.681 -1.548 -2.135", "Ru 2.681 -1.548 -2.135", "Ru 0.000 3.095 -2.135", "Ru 0.000 0.000 4.307", "Ru 2.678 3.086 -2.145", "Ru 4.011 0.777 -2.145", "Ru -1.333 -3.862 -2.145", "Ru 1.333 -3.862 -2.145", "Ru -4.011 0.777 -2.145", "Ru -2.678 3.086 -2.145", "Ru 1.340 -3.866 2.137", "Ru -2.679 3.094 2.137", "Ru -1.338 -0.772 -4.352", "Ru 0.000 1.545 -4.352"], "at_the_reference": ["Pt 0.000 0.000 0.000", "Ru 1.355 2.347 0.000", "Ru 2.710 0.000 0.000", "Ru -1.355 -2.347 0.000", "Ru 1.355 -2.347 0.000", "Ru -2.710 0.000 0.000", "Ru -1.355 2.347 0.000", "Ru 1.357 0.783 -2.213", "Ru -1.357 -0.783 2.213", "Ru 1.357 -0.783 2.213", "Ru 0.000 -1.567 -2.213", "Ru 0.000 1.567 2.213", "Ru -1.357 0.783 -2.213", "Ru 2.675 1.544 2.182", "Ru -2.675 -1.544 -2.182", "Ru 0.000 -3.089 2.182", "Ru 2.675 -1.544 -2.182", "Ru -2.675 1.544 2.182", "Ru 0.000 3.089 -2.182", "Ru -4.011 -0.772 2.189", "Ru 2.674 3.087 -2.189", "Ru -2.674 -3.087 2.189", "Ru 4.011 0.772 -2.189", "Ru -1.337 -3.860 -2.189", "Ru 2.674 -3.087 2.189", "Ru 1.337 -3.860 -2.189", "Ru 4.011 -0.772 2.189", "Ru -4.011 0.772 -2.189", "Ru -1.337 3.860 2.189", "Ru -2.674 3.087 -2.189"]}, "run_times": ["r²SCAN relaxation of the perfect crystal, in VASP (1 atoms): 294 s on 16 vCPUs (AMD EPYC).", "r²SCAN relaxation of a fault, with single points of it and of the perfect crystal, in VASP (11 atoms): 1,839 s on 32 vCPUs (AMD EPYC).", "a search of a guest's sites and forms on the learned potential PET-MAD (132 atoms): 80 s on 16 vCPUs (AMD EPYC).", "r²SCAN runs of the wide cell without a guest, in VASP, 2 runs (132 atoms): 2,678 to 8,462 s each on 32 vCPUs (AMD EPYC).", "r²SCAN relaxation and single point of a guest at one site, in VASP, 5 runs (132 atoms): 4,551 to 9,025 s each on 32 vCPUs (AMD EPYC, Intel Xeon).", "PBEsol search for the perfect crystal's volume, in VASP (1 atoms): 49 s on 16 vCPUs (AMD EPYC).", "PBEsol single points on r²SCAN's structures, in VASP, 4 runs (132 atoms): 2,565 to 3,253 s each on 32 vCPUs (AMD EPYC).", "RPBE search for the perfect crystal's volume, in VASP (1 atoms): 65 s on 16 vCPUs (AMD EPYC).", "RPBE single points on r²SCAN's structures, in VASP, 4 runs (132 atoms): 2,651 to 3,953 s each on 32 vCPUs (AMD EPYC)."]}